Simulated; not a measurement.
{"formula": "TlSbS2", "space_group": "P-1", "property": "electronic permittivity and Born charges", "method": {"name": "HSE06 perturbation theory, with the ions held, on the structure from r²SCAN+rVV10", "program": "dft", "known_error": "In our tests of HSE06 on 19 crystals without moments, the electronic permittivity was typically 2% from the measured one, and at worst 35% too low."}, "notes": ["The indices and the reflectance, at normal incidence, hold well below the gap and above the vibrations, and the polarisability is by Clausius and Mossotti's relation. A single permittivity is a mean over directions, and the single index and the reflectance follow from the mean electronic permittivity. The principal indices are listed lowest first, and the birefringence is their spread.", "Tensors have x along a and y in the plane of a and b, and a Born tensor is that of the atom at its site's listed position, with a row for each direction of the field. An element's sites are numbered in the structure's order.", "The structure's stability wasn't tested in HSE06.", "The values leave out spin–orbit coupling.", "The remaining notes are on the crystal's structure and ground state.", "The gap in r²SCAN+rVV10 is typically 20 to 30% too narrow, by our tests."], "caution": "Some of these results are doubtful; see the notes after them.", "values": {"electronic_permittivity": 8.74, "refractive_index": 2.96, "principal_refractive_indices": [2.729, 2.817, 3.291], "birefringence": 0.562, "reflectance_below_the_gap": 0.244, "electronic_polarisability_Å3_per_formula_unit": 18.4, "electronic_permittivity_tensor": [[7.9, 0.11, 0.07], [0.11, 7.68, -0.8], [0.07, -0.8, 10.6]], "born_charges_e": [{"site": "Tl1", "mean": 2.24, "tensor": [[2.54, 0.24, -0.14], [0.03, 2.19, -0.21], [-0.32, -0.38, 1.98]]}, {"site": "Tl2", "mean": 2.23, "tensor": [[2.44, -0.14, -0.37], [0.1, 1.91, 0.06], [-0.33, 0.21, 2.34]]}, {"site": "Sb1", "mean": 3.36, "tensor": [[2.4, 0.62, 0.67], [0.18, 2.18, -0.62], [0.81, 0.06, 5.49]]}, {"site": "Sb2", "mean": 3.57, "tensor": [[2.41, -0.72, 0.41], [-0.48, 2.85, -0.97], [0.64, -1.71, 5.46]]}, {"site": "S1", "mean": -2.8, "tensor": [[-2.31, -0.9, -0.2], [-0.33, -2.32, 0.48], [0.1, -0.32, -3.79]]}, {"site": "S2", "mean": -2.73, "tensor": [[-2.58, -0.05, -0.35], [0.4, -1.88, 0.41], [-0.68, 0.57, -3.72]]}, {"site": "S3", "mean": -2.87, "tensor": [[-2.15, 0.76, 0.2], [0.19, -2.67, 0.31], [0.34, 1.13, -3.79]]}, {"site": "S4", "mean": -3.0, "tensor": [[-2.76, 0.19, -0.22], [-0.09, -2.26, 0.54], [-0.57, 0.45, -3.97]]}]}, "measured": ["Measured: electronic permittivity 10.732 (300 K, refractive index dispersion)."], "structure": {"cell": {"a": 6.148, "b": 6.319, "c": 11.78, "alpha": 101.37, "beta": 97.6, "gamma": 104.03}, "sites": [["Tl", "2i", 0.0606, 0.3087, 0.1613], ["Tl", "2i", 0.3987, 0.7169, 0.5841], ["Sb", "2i", 0.095, 0.2168, 0.6556], ["Sb", "2i", 0.468, 0.7854, 0.0939], ["S", "2i", 0.0877, 0.1824, 0.4058], ["S", "2i", 0.1271, 0.2134, 0.8803], ["S", "2i", 0.4863, 0.8125, 0.8613], ["S", "2i", 0.499, 0.7795, 0.3251]], "relaxed_in": "r²SCAN+rVV10", "starting_structure": "a measured one from the Crystallography Open Database"}, "ground_state": {"method": "r²SCAN+rVV10", "program": "dft", "energy_above_hull_meV_per_atom": 0, "magnetic_order": "none"}, "notes_on_the_results": {"notes": ["Where the gap without exact exchange is narrow or closed, as it is here, HSE06's electronic permittivity can be far off."]}, "run_times": {"this_property": ["HSE06 single point (16 atoms, 18 k-points): 20 s on 16 vCPUs (AMD EPYC).", "HSE06 DFPT permittivity and Born charges with their ground state (16 atoms, 18 k-points, further k-points of its own for the field's response): 6.7 min on 32 vCPUs (AMD EPYC).", "Together these used 3.6 vCPU-hours."]}}